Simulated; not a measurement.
{"formula": "MoC", "space_group": "P6_3/mmc", "property": "the elastic constants, and the bulk, shear and Young's moduli", "method": {"name": "small strains, starting from the crystal as relaxed in r²SCAN", "program": "our DFT code", "run_in": "r²SCAN", "as_run": ["Our DFT code strained the relaxed crystal, in r²SCAN."], "in_general": "The cell is strained slightly along each independent direction, its atoms are relaxed, and the elastic constants are read from the stresses, in the ground state's own method and magnetic order. The moduli are Hill's means for a dense polycrystal at 0 K. They say how a perfect crystal gives at first, and nothing of when it yields or breaks. Our DFT code, VASP or ABINIT gives the forces and stresses, and our own scripts fit the constants to them. Outside our DFT code they also relax the atoms, and they correct VASP's stress for its cutoff."}, "notes": ["Our DFT code strained the relaxed crystal, in r²SCAN."], "values": {"bulk_modulus_in_GPa": 349, "shear_modulus_in_GPa": 141, "Young's_modulus_in_GPa": 372}, "structure": {"cell": {"a": 3.025, "c": 10.562}, "sites": [["Mo", "4f", "1/3", "2/3", 0.6194], ["C", "2a", 0, 0, 0], ["C", "2c", "1/3", "2/3", 0.25]], "relaxed_in": "r²SCAN", "starting_structure": "a calculated one from the Materials Project"}, "notes_on_the_results": {"notes": ["Elastic constants in GPa (atoms relaxed under strains of about 2%, x along a and y in the plane of a and b): C₁₁ = 537, C₁₂ = 166, C₁₃ = 315, C₃₃ = 500, C₄₄ = 150.", "A polycrystal, by Hill's mean: bulk modulus 349 GPa, shear modulus 141 GPa, Young's modulus 372 GPa, Poisson's ratio 0.32."]}, "run_times": {"this_calculation": ["Our DFT code, r²SCAN relaxation in a fixed cell for the elastic constants, 4 runs (8 atoms, 3,388 k-points): from 10 s (3 steps) to 2.4 min (7 steps) on 16 vCPUs (AMD EPYC), summing to 3.9 min."]}}